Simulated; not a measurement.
{"formula": "Eu2SiO4", "space_group": "P2_1/c", "property": "magnetic ground state among collinear orders", "method": {"name": "r²SCAN", "program": "dft", "known_error": "On compounds whose moments are Eu's in our tests, it told rightly whether a magnet has a net moment or is an antiferromagnet in 40 of 65, gave a net moment to 25 of the 51 antiferromagnets, and gave moments to all 6 that have no magnetic order. Its competing phases and elements may have used one too. Put on one zero, their energies agreed within 0.13 meV per atom in nine of ten, but about one magnetic run in fifty ended in another state."}, "notes": ["The moments are spins alone, and a site's is that within a sphere whose radius is about 0.4 of its atom's shortest bond.", "A label such as Eu1 counts that element's sites, in the structure's order.", "r²SCAN can make the volume of a compound of divalent Eu 5% too small.", "r²SCAN puts europium's filled 4f states too high, so the real gap may be much wider than r²SCAN's."], "caution": "Some of these results are doubtful; see the notes after them.", "values": {"magnetic_order": "ferromagnetic", "kind_of_order_is_decided_in_this_method": true, "net_moment_μB_per_formula_unit": 14.0, "magnetisation_T": 1.68, "site_moments_μB": {"Eu1": 6.74, "Eu2": 6.71}, "list_of_orders": [{"order": "parallel spins", "energy_meV_per_magnetic_atom": 0}, {"order": "spins opposed in all of the Eu1–Eu2 pairs at 3.60 Å, none of the Eu1–Eu1 pairs at 3.69 Å, none of the Eu1–Eu2 pairs at 3.69 Å, none at 3.80 Å, all at 5.36 Å, none at 5.41 Å and all of the Eu2–Eu2 pairs at 5.61 Å", "energy_meV_per_magnetic_atom": 6.0}, {"order": "spins opposed in none of the Eu1–Eu2 pairs at 3.60 Å, all of the Eu1–Eu1 pairs at 3.69 Å, half of the Eu1–Eu2 pairs at 3.69 Å, none at 3.80 Å, none at 5.36 Å, none at 5.41 Å and all of the Eu2–Eu2 pairs at 5.61 Å", "energy_meV_per_magnetic_atom": 6.3}, {"order": "spins opposed in all of the Eu1–Eu2 pairs at 3.60 Å, all of the Eu1–Eu1 pairs at 3.69 Å, half of the Eu1–Eu2 pairs at 3.69 Å, all at 3.80 Å, all at 5.36 Å, all at 5.41 Å and all of the Eu2–Eu2 pairs at 5.61 Å", "energy_meV_per_magnetic_atom": 12.7}]}, "measured": ["Measured on Eu2SiO4 (orthorhombic, Pnma): saturation moment per atom 1.86 μB (single crystal, 0 K).", "Measured on Eu2SiO4 (orthorhombic, Pnma): saturation moment per atom 1.71 μB (powder, 0 K)."], "structure": {"cell": {"a": 5.655, "b": 7.073, "c": 10.918, "beta": 117.53}, "sites": [["Eu", "4e", 0.0248, -0.0001, 0.3023], ["Eu", "4e", 0.3104, 0.6575, 0.5761], ["Si", "4e", 0.3401, 0.2205, 0.5816], ["O", "4e", 0.1498, 0.176, 0.1385], ["O", "4e", 0.2516, 0.1832, 0.9289], ["O", "4e", 0.2872, 0.5051, 0.0689], ["O", "4e", 0.3453, 0.7351, 0.3187]], "relaxed_in": "r²SCAN", "starting_structure": "a calculated one from the Materials Project"}, "ground_state": {"method": "r²SCAN", "program": "dft", "energy_above_hull_meV_per_atom": 0}, "notes_on_the_results": {"notes": ["By their coarse meshes of k-points, the list's energies can be several meV off.", "The pairs that O bridges at over 140° are Eu–O–Eu at 5.36 to 5.66 Å (157 to 178°).", "This is the lowest state found from 17 collinear starts. The list's distances and energies, per Eu, are from rougher runs with fewer k-points, on the structure relaxed from parallel spins. With the full k-points, and relaxed only where that promised a gain, the best other state lies 6.0 meV per Eu higher. The list leaves out further states, from +6.8 up."]}}